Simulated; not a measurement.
{"subject": "A step of wet etching: the Ti–O bond of TiF₃–OTi(OH)₃, attacked in water by H₃PO₄, with 3 further water molecules", "context": "The cluster is a free molecule that stands for one site of TiO₂, with no lattice to hold it. A metal starts with at most four neighbours here, fewer than it has in many solids, and so may react far more easily than its film. Its levels include its uptake of water, which is taken to be fast, so they aren't like for like with a nonmetal's. It can take up only the case's own few waters, which it shares with any second metal, so it may still have too few. The etchant is met in hot phosphoric acid. Clusters and etchants are crossed systematically, so this needn't be a workable etch, and one step's rate isn't a film's etch rate.", "cluster_smiles": "[OH][Ti]([OH])([OH])[O:2][Ti:1]([F])([F])[F]", "etchant_smiles": "[OH:3]P(O)(O)=O", "numbered_atoms": "1 is the centre, 2 leaves it, and 3 or an atom like it attacks. Protons on N, O, S and halogens are free to move, so the names are of the starting forms.", "total_charge": 0, "method": {"search": "A learned potential (OrbMol-v2), with a correction for the solvent that we fitted to DFT, searched at random for the complexes, intermediates and saddles, with protons passing directly or by way of the other molecules. It kept only paths on which the named etchant breaks the named bond, though a water may bind the centre too, and which leave the cluster's other bonds whole. So an attack by another of the molecules, on another bond or on a capping group may be faster. It also left out structures with a further bridge to a metal, which can be much lower. Most of that search ran on a quicker network that we taught to copy the potential, which then refined the lowest. A second search tried more of the waters on each metal, and other ways of sharing them and their protons, at the minima and saddles of the likelier paths, and a third did so again at those that then seemed to decide the barrier. DFT converged those that seemed clearly lower, and ωB97M-V chose among them. B3LYP-D4 binds each of a metal's ligands about 10 kJ/mol more weakly than ωB97M-V. That, and its liking for H₃O⁺, were then allowed for in choosing those forms, the paths and the side wells. All structures are closed shells, so no path by way of radicals, or of the solid's own electrons and holes, was searched.", "structures_and_vibrations": "B3LYP-D4 in PySCF, in a C-PCM continuum of water with SMD's radii (but at least 2 Å for metals), then converged the lowest candidates, followed each saddle downhill to both its ends by relaxations in short steps, and gave the vibrations, by differences of its forces. Its basis is def2-SVP on H to F, and def2-TZVP on heavier atoms without the main groups' f functions, with diffuse functions on N, chalcogens and halogens. Every structure, vibration and energy here is from DFT or beyond. ", "energies": "Final energies are single points by PySCF, in the def2-TZVPD basis with density fitting, in SMD's continuum of water at 25 °C, with SMD18's radii for Br and I and at least 2 Å for each metal. Elements past Kr have def2's scalar-relativistic core potentials, and there is no other relativity, no spin–orbit coupling and no counterpoise correction. The second continuum is C-PCM, with 1.2 times the van der Waals radii (1.32 Å for H, and at least 2.4 Å for metals) and no surface tensions. The values in a vacuum are on the same structures. There most ions with two or more negative charges don't bind their last electrons, which only the basis holds in. CCSD(T) is a composite estimate of its basis limit in a vacuum, with ωB97M-V's solvation energy added: Hartree–Fock in quadruple zeta, MP2's correlation extrapolated from triple and quadruple zeta (both by PySCF), and Psi4's DLPNO-CCSD(T) less its local MP2 in triple zeta, with its normal cut-offs, but for a tight one on pairs and looser ones on triples. The bases are jun-cc-pV(n+d)Z for H, B to F and Al to Cl, cc-pwCVnZ for the d block, and aug-cc-pwCVnZ less its highest diffuse shell for the heavier p block, with core potentials from Cu on. The d block's outer cores and the heavier p block's d shells are correlated, and other cores are frozen. On 14 small reactions of ours, the local approximation was 0.014 eV (0.6% of their mean size) from canonical CCSD(T) on average, and at most 0.04 eV (3%), and bound every complex a little too weakly.", "charges_and_bond_orders": "Charges, Wiberg's bond orders (both in intrinsic atomic orbitals) and frontier levels are ωB97M-V's in SMD. Atoms are numbered by their lines in that point's own structure, and angles are in degrees.", "free_energies": "A free energy adds to each method's energy the zero-point and thermal terms of a rigid rotor and harmonic oscillator, with Grimme's free-rotor entropy for soft modes, at 1 mol/L. Each state is the lowest arrangement that was found for it, with no symmetry number or entropy of conformers, so values are for one bond. Changes of conformer and of hydrogen bonds, the moves of protons away from an intermediate's centre or within the reactants' and products' complexes, and a metal's uptake of water are all taken to be fast.", "barriers_and_rates": "The barrier is the largest rise in free energy along the path, from the separate reactants, their complex, or any intermediate that is reached before that rise's top. B3LYP-D4, with estimated thermal terms, judges which minima off the path are so reached. But where such a minimum seemed deep enough to raise the barrier, and its way in lay within about 30 kJ/mol of that top, ωB97M-V at 25 °C settles it for all methods. Every method's barrier is along the path that is lowest by ωB97M-V, which needn't be its own lowest. Rates are Eyring's, with no tunnelling or recrossing. The continuum is that of pure water at 25 °C at every temperature, which is a rough stand-in for a hot or concentrated bath, and its own entropy is counted in the energy. Bringing molecules together costs a gas's entropy here, so a barrier from the separate reactants probably grows too fast with temperature, by roughly 15 kJ/mol in 100 K, and these rates give no reliable activation energy."}, "known_errors": "These calculations missed their check against measurements, in every method. On 31 measured rates of molecules in water, ωB97M-V's barriers are 13 kJ/mol (17%) off on average, which is over a hundredfold in rate. It orders 49 of 53 clearly different pairs of molecules' rates rightly, but its differences are about as far off as the measured ones are large. Against 19 etch rates of Si, Ge and their compounds, each taken as one site's barrier, it's 27 kJ/mol (30%) off, and orders only 16 of 21 clear pairs rightly, so it doesn't predict selectivities. Its 22 activation energies are 30 kJ/mol (51%) too low on average. No molecule tested an oxidation, fluoride's attack on Si, or any bond of Si or Ge but Si–O, and nothing tested HfO₂, ZrO₂, a low-k film or any III–V compound but AlN. For metals, ωB97M-V's barriers are 15 kJ/mol (29%) too low on average for eight exchanges on dissolved Al and Ga. Against nine etch rates of metals' oxides they are 44 (54%) too low, and order only 8 of 14 clear pairs rightly. In our own tests, three new searches in place of the one, with an earlier and less thorough way of following them up, moved 102 barriers by 4 kJ/mol (6%) on average, 13 of them by over 10, and by at most 26. Converging and vibrating the structures again in a triple-zeta basis on every atom moved 21 smaller cases' barriers by 1.2 kJ/mol (1.4%) on average, and by at most 4. The forces leave out the grid's response. Adding it, on a finer grid, moved 34 structures' free energies by 0.3 kJ/mol on average (0.4% of a typical barrier), and by at most 3.", "separate_reactants": {"about": "The zero of every level is the cluster alone at 1 mol/L, and the etchant together with its waters at 1 mol/L, each in the continuum. Its metal has taken up no more water there, so the other levels include any that it then binds.", "cluster": {"centre": "Ti6", "centre's_charge": 1.69, "centre's_neighbours": [{"atoms": "Ti6–O5", "group": "O(Ti), which leaves", "length_ang": 1.74, "bond_order": 1.2, "charge": -0.71, "hydrogen_bonds_accepted": 0}, {"atoms": "Ti6–F7", "group": "F", "length_ang": 1.788, "bond_order": 0.81, "charge": -0.5, "hydrogen_bonds_accepted": 0, "angle_from_the_leaving_atom": 109}, {"atoms": "Ti6–F8", "group": "F", "length_ang": 1.787, "bond_order": 0.81, "charge": -0.5, "hydrogen_bonds_accepted": 0, "angle_from_the_leaving_atom": 109}, {"atoms": "Ti6–F9", "group": "F", "length_ang": 1.787, "bond_order": 0.81, "charge": -0.5, "hydrogen_bonds_accepted": 0, "angle_from_the_leaving_atom": 109}], "highest_filled_eV": -11.75, "lowest_empty_eV": 0.03}, "etchant_with_its_waters": {"molecules": "H₃PO₄ + 3 H₂O", "highest_filled_eV": -11.023, "imaginary_modes_counted_as_real_per_cm": ["14i"]}}, "mechanism": "binding first: the metal takes a new group, beside its waters or in place of one, and the bond breaks afterwards", "lowest_path_found": [{"point": "the reactants' complex", "molecules": "Ti₂H₁₀O₇F₃⁺ + H₂PO₄⁻", "free_energy_at_25_C_kJ_per_mol": {"ωB97M-V": -41.7, "PBE0-D3(BJ)": -29.5, "r²SCAN-D4": -45.0, "LC-ωPBE-D3(BJ)": -34.7, "ωB97M-V in C-PCM": -51.5}, "energy_without_thermal_terms_by_ωB97M-V_kJ_per_mol": -126.3, "centre": "Ti6", "centre's_charge": 1.62, "centre's_neighbours": [{"atoms": "Ti6–O5", "group": "O(Ti), which leaves", "length_ang": 1.733, "bond_order": 1.24, "charge": -0.67, "hydrogen_bonds_accepted": 0}, {"atoms": "Ti6–F7", "group": "F", "length_ang": 1.827, "bond_order": 0.75, "charge": -0.53, "hydrogen_bonds_accepted": 0, "angle_from_the_leaving_atom": 103}, {"atoms": "Ti6–F8", "group": "F", "length_ang": 1.862, "bond_order": 0.63, "charge": -0.54, "hydrogen_bonds_accepted": 1, "angle_from_the_leaving_atom": 109}, {"atoms": "Ti6–F9", "group": "F", "length_ang": 1.823, "bond_order": 0.74, "charge": -0.54, "hydrogen_bonds_accepted": 0, "angle_from_the_leaving_atom": 111}, {"atoms": "Ti6–O15", "group": "OH₂", "length_ang": 2.122, "bond_order": 0.34, "charge": -0.72, "hydrogen_bonds_accepted": 0, "angle_from_the_leaving_atom": 96}]}, {"point": "saddle 1", "what": "Between the two ends of its descents, Ti6–O14 forms.", "unstable_mode_per_cm": "79i", "that_mode_mostly_changes": ["Ti6–O14"], "free_energy_at_25_C_kJ_per_mol": {"ωB97M-V": -19.3, "PBE0-D3(BJ)": -4.6, "r²SCAN-D4": -24.9, "LC-ωPBE-D3(BJ)": -10.2, "ωB97M-V in C-PCM": -28.5}, "energy_without_thermal_terms_by_ωB97M-V_kJ_per_mol": -106.5, "centre": "Ti6", "centre's_charge": 1.64, "centre's_neighbours": [{"atoms": "Ti6–O5", "group": "O(Ti), which leaves", "length_ang": 1.802, "bond_order": 0.97, "charge": -0.69, "hydrogen_bonds_accepted": 0}, {"atoms": "Ti6–F7", "group": "F", "length_ang": 1.787, "bond_order": 0.85, "charge": -0.47, "hydrogen_bonds_accepted": 0, "angle_from_the_leaving_atom": 109}, {"atoms": "Ti6–F8", "group": "F", "length_ang": 1.855, "bond_order": 0.68, "charge": -0.53, "hydrogen_bonds_accepted": 1, "angle_from_the_leaving_atom": 94}, {"atoms": "Ti6–F9", "group": "F", "length_ang": 1.825, "bond_order": 0.73, "charge": -0.53, "hydrogen_bonds_accepted": 0, "angle_from_the_leaving_atom": 141}, {"atoms": "Ti6–O14", "group": "O(P)", "length_ang": 3.011, "bond_order": 0.06, "charge": -1.04, "hydrogen_bonds_accepted": 1, "angle_from_the_leaving_atom": 71}, {"atoms": "Ti6–O16", "group": "OH₂", "length_ang": 2.097, "bond_order": 0.37, "charge": -0.73, "hydrogen_bonds_accepted": 0, "angle_from_the_leaving_atom": 87}]}, {"point": "intermediate 1", "what": "an intermediate with the bond whole, and a new group other than water on the metal", "molecules": "Ti₂H₁₂PO₁₁F₃", "free_energy_at_25_C_kJ_per_mol": {"ωB97M-V": -64.4, "PBE0-D3(BJ)": -42.5, "r²SCAN-D4": -63.8, "LC-ωPBE-D3(BJ)": -52.8, "ωB97M-V in C-PCM": -75.2}, "energy_without_thermal_terms_by_ωB97M-V_kJ_per_mol": -153.8, "centre": "Ti6", "centre's_charge": 1.6, "centre's_neighbours": [{"atoms": "Ti6–O5", "group": "O(Ti), which leaves", "length_ang": 1.909, "bond_order": 0.68, "charge": -0.67, "hydrogen_bonds_accepted": 0}, {"atoms": "Ti6–F7", "group": "F", "length_ang": 1.816, "bond_order": 0.79, "charge": -0.5, "hydrogen_bonds_accepted": 0, "angle_from_the_leaving_atom": 97}, {"atoms": "Ti6–F8", "group": "F", "length_ang": 1.839, "bond_order": 0.73, "charge": -0.54, "hydrogen_bonds_accepted": 0, "angle_from_the_leaving_atom": 91}, {"atoms": "Ti6–F9", "group": "F", "length_ang": 1.85, "bond_order": 0.69, "charge": -0.55, "hydrogen_bonds_accepted": 0, "angle_from_the_leaving_atom": 166}, {"atoms": "Ti6–O12", "group": "O(P)", "length_ang": 1.99, "bond_order": 0.52, "charge": -0.96, "hydrogen_bonds_accepted": 0, "angle_from_the_leaving_atom": 90}, {"atoms": "Ti6–O16", "group": "OH₂", "length_ang": 2.182, "bond_order": 0.3, "charge": -0.72, "hydrogen_bonds_accepted": 0, "angle_from_the_leaving_atom": 84}]}, {"point": "saddle 2", "what": "Between the two ends of its descents, H21 moves from O10 to O5.", "unstable_mode_per_cm": "930i", "that_mode_mostly_changes": ["O5–H21", "O10–H21"], "free_energy_at_25_C_kJ_per_mol": {"ωB97M-V": -29.8, "PBE0-D3(BJ)": -22.9, "r²SCAN-D4": -43.5, "LC-ωPBE-D3(BJ)": -23.3, "ωB97M-V in C-PCM": -47.2}, "energy_without_thermal_terms_by_ωB97M-V_kJ_per_mol": -98.3, "centre": "Ti6", "centre's_charge": 1.62, "centre's_neighbours": [{"atoms": "Ti6–O5", "group": "O(Ti), which leaves", "length_ang": 1.97, "bond_order": 0.58, "charge": -0.77, "hydrogen_bonds_accepted": 1}, {"atoms": "Ti6–F7", "group": "F", "length_ang": 1.829, "bond_order": 0.76, "charge": -0.52, "hydrogen_bonds_accepted": 0, "angle_from_the_leaving_atom": 167}, {"atoms": "Ti6–F8", "group": "F", "length_ang": 1.809, "bond_order": 0.81, "charge": -0.49, "hydrogen_bonds_accepted": 0, "angle_from_the_leaving_atom": 95}, {"atoms": "Ti6–F9", "group": "F", "length_ang": 1.845, "bond_order": 0.7, "charge": -0.52, "hydrogen_bonds_accepted": 1, "angle_from_the_leaving_atom": 89}, {"atoms": "Ti6–O14", "group": "O(P)", "length_ang": 1.992, "bond_order": 0.53, "charge": -0.95, "hydrogen_bonds_accepted": 0, "angle_from_the_leaving_atom": 86}, {"atoms": "Ti6–O17", "group": "OH₂", "length_ang": 2.159, "bond_order": 0.32, "charge": -0.72, "hydrogen_bonds_accepted": 0, "angle_from_the_leaving_atom": 85}], "other_changing_bonds": [{"atoms": "O5–H21", "length_ang": 1.219, "bond_order": 0.39}, {"atoms": "O10–H21", "length_ang": 1.201, "bond_order": 0.42}], "other_imaginary_modes_counted_as_real_per_cm": ["36i"]}, {"point": "intermediate 2", "what": "an intermediate with the bond whole, and a new group other than water on the metal", "molecules": "Ti₂H₁₀PO₁₀F₃ + H₂O", "free_energy_at_25_C_kJ_per_mol": {"ωB97M-V": -53.2, "PBE0-D3(BJ)": -34.6, "r²SCAN-D4": -49.2, "LC-ωPBE-D3(BJ)": -51.5, "ωB97M-V in C-PCM": -60.2}, "energy_without_thermal_terms_by_ωB97M-V_kJ_per_mol": -141.7, "centre": "Ti6", "centre's_charge": 1.63, "centre's_neighbours": [{"atoms": "Ti6–O5", "group": "OH(Ti), which leaves", "length_ang": 2.023, "bond_order": 0.48, "charge": -0.79, "hydrogen_bonds_accepted": 0}, {"atoms": "Ti6–F7", "group": "F", "length_ang": 1.816, "bond_order": 0.78, "charge": -0.5, "hydrogen_bonds_accepted": 0, "angle_from_the_leaving_atom": 169}, {"atoms": "Ti6–F8", "group": "F", "length_ang": 1.805, "bond_order": 0.82, "charge": -0.48, "hydrogen_bonds_accepted": 0, "angle_from_the_leaving_atom": 94}, {"atoms": "Ti6–F9", "group": "F", "length_ang": 1.818, "bond_order": 0.78, "charge": -0.5, "hydrogen_bonds_accepted": 0, "angle_from_the_leaving_atom": 88}, {"atoms": "Ti6–O14", "group": "O(P)", "length_ang": 1.967, "bond_order": 0.53, "charge": -0.94, "hydrogen_bonds_accepted": 0, "angle_from_the_leaving_atom": 80}, {"atoms": "Ti6–O17", "group": "OH₂", "length_ang": 2.185, "bond_order": 0.29, "charge": -0.71, "hydrogen_bonds_accepted": 1, "angle_from_the_leaving_atom": 85}]}, {"point": "saddle 3", "what": "Between the two ends of its descents, Ti6–O5 breaks.", "unstable_mode_per_cm": "57i", "that_mode_mostly_changes": ["O5–Ti6"], "free_energy_at_25_C_kJ_per_mol": {"ωB97M-V": -14.1, "PBE0-D3(BJ)": 4.3, "r²SCAN-D4": -18.1, "LC-ωPBE-D3(BJ)": -3.9, "ωB97M-V in C-PCM": -22.9}, "energy_without_thermal_terms_by_ωB97M-V_kJ_per_mol": -104.9, "centre": "Ti6", "centre's_charge": 1.63, "centre's_neighbours": [{"atoms": "Ti6–O5", "group": "OH(Ti), which leaves", "length_ang": 3.004, "bond_order": 0.05, "charge": -0.76, "hydrogen_bonds_accepted": 1}, {"atoms": "Ti6–F7", "group": "F", "length_ang": 1.835, "bond_order": 0.73, "charge": -0.54, "hydrogen_bonds_accepted": 0, "angle_from_the_leaving_atom": 77}, {"atoms": "Ti6–F8", "group": "F", "length_ang": 1.88, "bond_order": 0.61, "charge": -0.55, "hydrogen_bonds_accepted": 1, "angle_from_the_leaving_atom": 91}, {"atoms": "Ti6–F9", "group": "F", "length_ang": 1.787, "bond_order": 0.85, "charge": -0.47, "hydrogen_bonds_accepted": 0, "angle_from_the_leaving_atom": 173}, {"atoms": "Ti6–O13", "group": "O(P)", "length_ang": 1.927, "bond_order": 0.63, "charge": -0.92, "hydrogen_bonds_accepted": 0, "angle_from_the_leaving_atom": 75}, {"atoms": "Ti6–O16", "group": "OH", "length_ang": 1.87, "bond_order": 0.83, "charge": -0.78, "hydrogen_bonds_accepted": 1, "angle_from_the_leaving_atom": 71}]}, {"point": "the products' complex", "molecules": "TiH₆PO₆F₃ + TiH₄O₄ + H₂O", "free_energy_at_25_C_kJ_per_mol": {"ωB97M-V": -30.3, "PBE0-D3(BJ)": -27.3, "r²SCAN-D4": -37.5, "LC-ωPBE-D3(BJ)": -25.3, "ωB97M-V in C-PCM": -30.9}, "energy_without_thermal_terms_by_ωB97M-V_kJ_per_mol": -108.3, "centre": "Ti6", "centre's_charge": 1.63, "centre's_neighbours": [{"atoms": "Ti6–O5", "group": "OH(Ti), which leaves", "length_ang": 4.19, "bond_order": 0, "charge": -0.77, "hydrogen_bonds_accepted": 2}, {"atoms": "Ti6–F7", "group": "F", "length_ang": 1.806, "bond_order": 0.82, "charge": -0.48, "hydrogen_bonds_accepted": 0}, {"atoms": "Ti6–F8", "group": "F", "length_ang": 1.846, "bond_order": 0.7, "charge": -0.5, "hydrogen_bonds_accepted": 1}, {"atoms": "Ti6–F9", "group": "F", "length_ang": 1.827, "bond_order": 0.75, "charge": -0.52, "hydrogen_bonds_accepted": 0}, {"atoms": "Ti6–O13", "group": "O(P)", "length_ang": 1.882, "bond_order": 0.72, "charge": -0.89, "hydrogen_bonds_accepted": 0}, {"atoms": "Ti6–O15", "group": "OH₂", "length_ang": 2.129, "bond_order": 0.34, "charge": -0.71, "hydrogen_bonds_accepted": 0}, {"atoms": "Ti6–O16", "group": "OH₂", "length_ang": 2.085, "bond_order": 0.39, "charge": -0.71, "hydrogen_bonds_accepted": 0}]}], "barrier": {"at_25_C_kJ_per_mol": {"ωB97M-V": 50.3, "PBE0-D3(BJ)": 46.9, "r²SCAN-D4": 45.6, "LC-ωPBE-D3(BJ)": 49.0, "ωB97M-V in C-PCM": 52.3}, "range_over_the_methods_kJ_per_mol": 6.7, "that_range_as_percent_of_ωB97M-V's_barrier": 13, "by_ωB97M-V_it_runs": "from intermediate 1 to saddle 3", "its_parts_by_ωB97M-V_kJ_per_mol": {"energy_in_a_vacuum": -57.5, "the_continuum": 106.4, "zero_point_energy": -1.8, "thermal_enthalpy": -3.4, "minus_T_times_entropy": 6.6}, "the_same_rise_by_the_structures'_B3LYP-D4_kJ_per_mol": 45.3}, "rates": [{"celsius": 25, "barrier_by_ωB97M-V_kJ_per_mol": 50.3, "log10_of_the_rate_per_second_with_1_mol_per_L_of_etchant": {"ωB97M-V": 4.0, "PBE0-D3(BJ)": 4.6, "r²SCAN-D4": 4.8, "LC-ωPBE-D3(BJ)": 4.2, "ωB97M-V in C-PCM": 3.6}}, {"celsius": 80, "barrier_by_ωB97M-V_kJ_per_mol": 51.5, "log10_of_the_rate_per_second_with_1_mol_per_L_of_etchant": {"ωB97M-V": 5.3, "PBE0-D3(BJ)": 5.8, "r²SCAN-D4": 6.0, "LC-ωPBE-D3(BJ)": 5.5, "ωB97M-V in C-PCM": 5.0}}, {"celsius": 160, "barrier_by_ωB97M-V_kJ_per_mol": 53.2, "log10_of_the_rate_per_second_with_1_mol_per_L_of_etchant": {"ωB97M-V": 6.5, "PBE0-D3(BJ)": 7.0, "r²SCAN-D4": 7.1, "LC-ωPBE-D3(BJ)": 6.7, "ωB97M-V in C-PCM": 6.3}}], "another_path": {"mechanism": "binding first: the metal takes a new group, beside its waters or in place of one, and the bond breaks afterwards", "points": ["the reactants' complex", "saddle 1", "intermediate 1", {"point": "saddle 4", "what": "Between the two ends of its descents, Ti6–O5 breaks.", "unstable_mode_per_cm": "58i", "that_mode_mostly_changes": ["O5–Ti6"], "free_energy_at_25_C_kJ_per_mol": {"ωB97M-V": -8.2, "PBE0-D3(BJ)": 12.5, "r²SCAN-D4": -6.8, "LC-ωPBE-D3(BJ)": -2.0, "ωB97M-V in C-PCM": -17.6}, "energy_without_thermal_terms_by_ωB97M-V_kJ_per_mol": -92.5, "centre": "Ti6", "centre's_charge": 1.63, "centre's_neighbours": [{"atoms": "Ti6–O5", "group": "O(Ti), which leaves", "length_ang": 2.998, "bond_order": 0.06, "charge": -0.65, "hydrogen_bonds_accepted": 1}, {"atoms": "Ti6–F7", "group": "F", "length_ang": 1.788, "bond_order": 0.84, "charge": -0.48, "hydrogen_bonds_accepted": 0, "angle_from_the_leaving_atom": 174}, {"atoms": "Ti6–F8", "group": "F", "length_ang": 1.835, "bond_order": 0.71, "charge": -0.54, "hydrogen_bonds_accepted": 0, "angle_from_the_leaving_atom": 72}, {"atoms": "Ti6–F9", "group": "F", "length_ang": 1.827, "bond_order": 0.74, "charge": -0.53, "hydrogen_bonds_accepted": 0, "angle_from_the_leaving_atom": 86}, {"atoms": "Ti6–O13", "group": "O(P)", "length_ang": 1.972, "bond_order": 0.56, "charge": -0.95, "hydrogen_bonds_accepted": 0, "angle_from_the_leaving_atom": 78}, {"atoms": "Ti6–O16", "group": "OH", "length_ang": 1.888, "bond_order": 0.78, "charge": -0.79, "hydrogen_bonds_accepted": 1, "angle_from_the_leaving_atom": 76}]}, "the products' complex"], "barrier_at_25_C_kJ_per_mol": {"ωB97M-V": 56.3, "PBE0-D3(BJ)": 55.1, "r²SCAN-D4": 57.0, "LC-ωPBE-D3(BJ)": 50.8, "ωB97M-V in C-PCM": 57.6}}, "net_reaction": {"about": "That bond's reaction with the neutral reagent, between separate molecules in the continuum with no explicit water, each at 1 mol/L but for water, which is pure. Against eight measured equilibria, ωB97M-V's net reactions are 28 kJ/mol (109%) too favourable for the four in which HF replaces a borate's OH, and 6 (47%) off on average for the rest.", "smiles": "O=P(O)(O)O + [OH][Ti]([OH])([OH])[O][Ti]([F])([F])[F] >> O=P(O)(O)[O][Ti]([F])([F])[F] + [OH][Ti]([OH])([OH])[OH]", "free_energy_at_25_C_kJ_per_mol": {"ωB97M-V": 25.0, "PBE0-D3(BJ)": 24.8, "r²SCAN-D4": 25.1, "LC-ωPBE-D3(BJ)": 23.7, "CCSD(T)": 33.1, "ωB97M-V in C-PCM": 30.0}, "energy_without_thermal_terms_by_ωB97M-V_kJ_per_mol": 34.2}, "other_saddles_or_held_points": {"about": "These are the structures' own B3LYP-D4 energies, with no thermal terms, above the reactants' complex. None is on the paths above.", "list": [{"between": ["intermediate 1", "an intermediate with the bond whole, and a new group other than water on the metal"], "is_a_saddle": true, "energy_kJ_per_mol": 29.1, "changing_bonds_ang": ["O–H 1.15", "O–H 1.29"]}, {"between": ["the products' complex", "a side reaction's product"], "is_a_saddle": true, "energy_kJ_per_mol": 36.1, "changing_bonds_ang": ["Ti–F 3.77", "O–Ti 3.14"]}, {"between": ["the reactants' complex", "an intermediate with the bond whole, and a new group other than water on the metal"], "is_a_saddle": true, "energy_kJ_per_mol": 36.3, "changing_bonds_ang": ["Ti–O 2.90"]}]}, "starts_in_the_search": 9956, "series": ["MF₃–OM(OH)₃, in which what changes is the element M", "TiF₃–OTi(OH)₃ with each etchant"], "structures_ang": {"the separate cluster": ["O -1.407 1.266 -1.791", "Ti -0.388 0.017 -0.986", "O 1.245 -0.061 -1.739", "O -1.182 -1.597 -1.048", "O -0.177 0.498 0.816", "Ti 0.642 0.238 2.329", "F 2.309 0.868 2.196", "F -0.246 1.099 3.619", "F 0.688 -1.515 2.678", "H -2.267 1.127 -2.221", "H 1.584 0.486 -2.467", "H -0.802 -2.424 -1.386"], "the reactants' complex": ["O -1.041 -2.081 2.654", "Ti -1.033 -0.154 1.631", "O -0.323 0.563 3.136", "O -1.630 -1.465 0.045", "O -0.685 1.215 0.387", "Ti -0.029 2.687 -0.251", "F -1.483 3.788 -0.358", "F 0.052 2.570 -2.107", "F 0.738 3.681 1.072", "O -0.301 -1.614 -2.174", "P 0.979 -0.902 -2.488", "O 0.747 0.364 -3.429", "O 1.803 -1.874 -3.452", "O 1.822 -0.487 -1.298", "O 1.959 1.974 -0.457", "O 0.850 -0.958 1.073", "O -2.780 0.128 1.969", "H -1.592 -2.764 2.237", "H 0.617 0.555 3.378", "H -1.082 -1.511 -0.805", "H 1.004 -1.889 1.296", "H 0.481 1.187 -2.952", "H 2.683 -1.543 -3.702", "H 2.481 1.965 0.361", "H 1.990 1.037 -0.830", "H -1.298 -2.053 3.590", "H 1.219 -0.807 0.148", "H -2.559 -1.406 -0.226", "H -3.589 -0.207 1.552"], "saddle 1": ["O 1.502 1.139 -1.182", "Ti 0.115 -0.024 -1.609", "O -1.167 1.181 -0.419", "O -1.854 -0.818 -2.183", "O 0.135 -1.190 -0.211", "Ti -0.752 -2.100 1.066", "F -0.686 -3.846 0.694", "F -2.411 -1.807 0.289", "F -1.483 -1.863 2.722", "O 1.619 2.142 1.244", "P 1.027 1.158 2.346", "O 1.985 0.036 2.647", "O 1.022 2.091 3.648", "O -0.378 0.746 1.976", "O 0.892 -0.991 -2.923", "O 1.088 -2.274 2.057", "O -0.541 1.404 -3.123", "H 2.320 1.147 -1.704", "H -0.909 1.085 0.561", "H -2.287 -1.198 -1.387", "H 1.597 1.773 0.307", "H -1.220 2.128 -0.620", "H 0.392 2.830 3.605", "H -1.806 -1.541 -2.829", "H 1.026 -0.744 -3.852", "H 1.085 -2.817 2.862", "H 1.498 -1.367 2.316", "H -1.485 1.384 -3.351", "H -0.323 2.335 -2.951"], "intermediate 1": ["O 1.306 0.643 -0.755", "Ti -0.280 -0.244 -1.363", "O -1.542 1.347 -0.751", "O -2.159 -0.699 -2.329", "O -0.532 -1.102 0.141", "Ti 0.127 -1.932 1.728", "F -1.484 -2.413 2.414", "F 0.384 -3.509 0.817", "F 1.156 -2.540 3.140", "O 1.113 1.860 1.550", "P -0.106 1.327 2.401", "O 0.078 -0.170 2.652", "O 0.054 2.085 3.789", "O -1.427 1.723 1.821", "O 0.436 -1.544 -2.437", "O 2.074 -1.303 0.969", "O -0.174 1.179 -3.114", "H 1.927 1.032 -1.391", "H -1.537 1.540 0.240", "H -2.967 -0.386 -1.890", "H 1.205 1.440 0.633", "H -1.436 2.190 -1.218", "H 0.834 1.831 4.311", "H -2.315 -1.622 -2.588", "H 0.522 -1.446 -3.398", "H 2.705 -1.019 1.648", "H 2.004 -0.559 0.317", "H 0.716 1.387 -3.440", "H -0.683 0.908 -3.896"], "saddle 2": ["O -1.289 -2.500 -1.027", "Ti -0.826 -0.814 -1.522", "O -1.641 0.614 -0.564", "O -0.120 -0.470 -3.162", "O 0.764 -0.611 -0.552", "Ti 2.172 0.763 -0.436", "F 3.177 2.270 -0.188", "F 3.555 -0.400 -0.517", "F 2.059 0.987 -2.264", "O 0.721 -1.555 1.662", "P 1.293 -0.396 2.480", "O 0.210 0.316 3.325", "O 2.272 -0.904 3.606", "O 2.023 0.564 1.541", "O -2.734 -0.749 -2.699", "O -1.987 0.652 2.134", "O 0.522 2.147 -0.280", "H -1.413 -3.246 -1.636", "H -2.449 0.995 -0.946", "H 0.733 0.013 -3.150", "H 0.703 -1.193 0.517", "H -0.700 0.478 2.835", "H 3.102 -1.300 3.283", "H -2.630 -0.871 -3.657", "H -3.431 -1.367 -2.425", "H -2.373 1.523 2.318", "H -1.859 0.621 1.149", "H 0.518 2.723 0.501", "H -0.375 1.711 -0.328"], "intermediate 2": ["O -2.126 -1.169 -2.928", "Ti -1.367 -0.762 -1.539", "O -1.464 1.133 -1.407", "O 0.749 3.026 1.600", "O 0.597 -0.746 -1.946", "Ti 1.928 -0.041 -0.595", "F 2.888 0.823 0.682", "F 2.648 -1.661 -0.259", "F 3.013 0.416 -1.980", "O 0.509 -1.687 2.686", "P -0.110 -0.377 2.034", "O -1.594 -0.476 2.157", "O 0.526 0.799 2.846", "O 0.360 -0.281 0.567", "O -2.841 -0.952 -0.065", "O -0.873 -2.754 -0.742", "O 0.958 1.888 -0.928", "H 1.346 2.437 -1.629", "H -2.002 1.630 -2.043", "H 0.829 2.734 0.662", "H 0.870 -0.756 -2.877", "H 1.481 -1.736 2.679", "H 0.584 1.707 2.368", "H -2.450 -0.790 0.856", "H -3.340 -1.784 -0.024", "H -1.112 -2.939 0.182", "H 0.067 -2.983 -0.823", "H -0.055 3.567 1.635", "H -0.018 1.735 -1.170"], "saddle 3": ["O 0.744 -3.458 -0.077", "Ti 1.130 -1.356 0.360", "O -0.600 -1.671 1.622", "O -0.408 -1.250 -1.146", "O 0.896 0.461 0.803", "Ti -1.831 1.698 0.564", "F -0.848 2.991 1.419", "F -2.497 0.144 -0.257", "F -3.382 2.587 0.543", "O 0.356 0.736 -2.778", "P 0.313 1.986 -1.967", "O 0.385 3.221 -2.955", "O -0.953 2.126 -1.097", "O 1.553 2.170 -1.011", "O 2.305 -1.150 -1.000", "O -1.775 0.658 2.118", "O 2.220 -1.942 1.678", "H 0.727 -4.082 0.667", "H -0.154 -0.603 -1.860", "H -1.266 -0.910 -0.808", "H 0.903 0.719 1.738", "H 0.362 4.100 -2.536", "H 1.450 1.557 -0.210", "H 2.152 -0.636 -1.812", "H -1.254 -2.335 1.353", "H -1.105 -0.836 1.845", "H -0.048 -3.639 -0.609", "H 1.976 -2.353 2.522", "H -1.349 1.066 2.890"], "the products' complex": ["O 0.333 -4.780 0.726", "Ti -0.161 -3.092 0.386", "O -1.263 -2.466 1.642", "O -0.992 -2.956 -1.259", "O 1.327 -1.958 0.310", "Ti -0.767 1.532 1.304", "F -2.204 2.589 1.019", "F -1.806 0.149 1.948", "F -0.361 2.195 2.957", "O -0.038 1.608 -2.809", "P -0.120 0.469 -1.859", "O 1.297 -0.197 -1.676", "O -0.634 0.847 -0.444", "O -1.107 -0.619 -2.421", "O 0.956 0.343 1.690", "O 0.523 3.040 0.663", "O 0.252 4.027 -1.711", "H 0.081 -5.328 1.489", "H -1.503 -1.520 1.782", "H -0.982 -3.679 -1.907", "H 2.220 -2.303 0.483", "H 1.067 4.437 -2.039", "H -1.088 -1.523 -1.970", "H 1.097 -0.520 1.219", "H 1.207 0.211 2.617", "H 1.354 -0.893 -0.957", "H 0.439 3.457 -0.263", "H 0.162 3.174 -2.213", "H 0.711 3.754 1.293"], "saddle 4": ["O 0.535 -3.660 0.284", "Ti 0.195 -1.302 0.852", "O -0.227 -2.051 2.486", "O -1.727 -1.556 0.073", "O 0.177 0.342 1.074", "Ti -2.058 2.164 0.250", "F -3.259 3.386 -0.261", "F -1.241 2.883 1.728", "F -3.110 1.137 1.333", "O 0.423 1.114 -2.375", "P 0.711 2.271 -1.474", "O 1.431 3.402 -2.312", "O -0.546 2.856 -0.811", "O 1.738 1.923 -0.324", "O 0.655 -1.294 -1.274", "O -2.141 0.749 -0.996", "O 2.323 -1.470 1.060", "H 1.155 -3.865 -0.433", "H -2.012 -0.688 -0.373", "H -2.412 -1.783 0.723", "H -0.428 -1.491 3.253", "H 1.636 4.221 -1.827", "H 1.288 1.317 0.342", "H 1.493 -1.699 -1.547", "H 0.604 -0.402 -1.722", "H 2.773 -0.753 1.537", "H 0.824 -4.204 1.034", "H 2.678 -2.303 1.414", "H -1.477 0.756 -1.714"]}, "run_times": ["search by a learned potential (OrbMol-v2) plus a model of solvation (29 atoms): 809 s on 32 vCPUs (AMD EPYC).", "convergence of saddles, with the descents to their ends, by B3LYP-D4 in C-PCM water, in PySCF, 10 runs (29 atoms): 620 to 4,349 s each on 16 vCPUs (AMD EPYC, Intel Xeon).", "relaxation of the lowest candidates by B3LYP-D4 in C-PCM water, in PySCF, 10 runs (29 atoms): 158 to 1,517 s each on 16 vCPUs (AMD EPYC, Intel Xeon).", "search by a learned potential (OrbMol-v2) plus a model of solvation, 6 runs (11 to 29 atoms): 82 to 2,225 s each on 16 vCPUs (AMD EPYC, Intel Xeon).", "vibrations by B3LYP-D4 in C-PCM water, in PySCF, 10 runs (29 atoms): 1,186 to 1,688 s each on 32 vCPUs (AMD EPYC, Intel Xeon).", "def2-TZVPD single points in PySCF, in four functionals in SMD water, and in ωB97M-V also in C-PCM and a vacuum, 19 runs (29 atoms): 1,317 to 2,463 s each on 8 vCPUs (AMD EPYC, Intel Xeon).", "relaxation of the lowest candidates by B3LYP-D4 in C-PCM water, in PySCF (12 atoms): 826 s on 8 vCPUs (AMD EPYC).", "vibrations by B3LYP-D4 in C-PCM water, in PySCF, 4 runs (11 to 17 atoms): 111 to 224 s each on 16 vCPUs (AMD EPYC).", "relaxation of the lowest candidates by B3LYP-D4 in C-PCM water, in PySCF, 5 runs (8 to 17 atoms): 66 to 1,019 s each on 4 vCPUs (AMD EPYC, Intel Xeon).", "def2-TZVPD single points in PySCF, in four functionals in SMD water, and in ωB97M-V also in C-PCM and a vacuum, 6 runs (8 to 17 atoms): 177 to 617 s each on 4 vCPUs (AMD EPYC, Intel Xeon).", "search by a learned potential (OrbMol-v2) plus a model of solvation, 2 runs (8 to 9 atoms): 161 to 205 s each on 4 vCPUs (AMD EPYC, Intel Xeon).", "vibrations by B3LYP-D4 in C-PCM water, in PySCF, 2 runs (8 to 9 atoms): 79 to 149 s each on 4 vCPUs (AMD EPYC)."]}